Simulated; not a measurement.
{"formula": "Y4N3F", "space_group": "Cmmm", "property": "band gap", "method": {"name": "HSE06, without phonons or spin–orbit coupling", "program": "dft", "known_error": "In our tests HSE06 closed several narrow gaps, of up to 0.3 eV, and an optical one of 0.75 eV. A zero can also be false where the real crystal has a lower symmetry."}, "notes": ["The calculation keeps the crystal's symmetry, so it could miss a gap that needs orbitals or charges to order, or atoms to pair."], "values": {"band_gap_eV": 0.0}, "structure": {"cell": {"a": 6.958, "b": 9.768, "c": 3.456}, "sites": [["Y", "4g", 0.2683, 0, 0], ["Y", "4j", 0, 0.2583, 0.5], ["N", "2c", 0.5, 0, 0.5], ["N", "4e", 0.25, 0.25, 0], ["F", "2d", 0, 0, 0.5]], "relaxed_in": "r²SCAN", "starting_structure": "a calculated one from the Alexandria database"}, "ground_state": {"method": "r²SCAN", "program": "dft", "energy_above_hull_meV_per_atom": 94, "band_gap_eV": 0.0, "magnetic_order": "none"}, "run_times": {"this_property": ["HSE06 single point with band energies (8 atoms, 128 k-points, bands at 6 k-points): 13 s on 16 vCPUs (AMD EPYC)."]}}